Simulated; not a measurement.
{"series": "Al(N(CH3)2)3* → Al(N(CH3)2)2* + N(CH3)2* on Al₃Sc(111)", "what_changes": "the layer that covers the face", "about": "These values are gathered from the members' own records, and the series may have further members that aren't given here. A pair of members is compared in the methods that have both. The methods disagree on it if two put it in opposite orders, each by more than any stated margin, and it's otherwise too close to tell if one is within that margin. Signs are counted likewise. A percentage is null where the mean size is within the margin. Agreement between methods doesn't show that they're right.", "quantities": [{"quantity": "the top above the free molecule, in eV", "methods_and_checks": ["Plane-wave PAW DFT. rev-vdW-DF2 made the structures and vibrations, from starts that learned potentials proposed, and r²SCAN+rVV10, optB88-vdW and RPBE are single points on those structures. optB88-vdW is close kin to rev-vdW-DF2, so their agreement shows little. RPBE has no dispersion, so it binds large fragments too weakly, to the slab and to each other. A star marks what is adsorbed. Energies are electronic, with no zero-point energy unless they say so. PET-MAD ran with D3 dispersion. A covered cell keeps its whole layer, and no barrier to getting through that is counted. Against 15 barriers of small molecules on Ru, Rh, Ir and NiAl, derived from measurements (three are those of functionals that match molecular beams, one of them RPBE), the mean absolute error was 0.41 eV (46% of the mean size) in rev-vdW-DF2, 0.50 (55%) in r²SCAN+rVV10, 0.35 (39%) in optB88-vdW and 0.16 (18%) in RPBE. On average rev-vdW-DF2 put the 7 from the gas 0.56 eV (77%) too low, the 5 splittings on the surface 0.29 eV (31%) too low and the 3 recombinations 0.28 eV (22%) too high. In rev-vdW-DF2, 29 differences between them of over 0.2 eV (0.87 on average) were 58% off, and 86% had the right sign. So rev-vdW-DF2 missed our pass mark (0.2 eV and 25%, with differences under 50% off and 85% right in sign). RPBE met it. Trends between faces are barely tested. No measured case had a halogen, a precursor or a large ligand, or was on Mo or a silicide. That check is of clean faces. Among spectators only two values were checked, water's binding among O on Ru and CO's barrier to burning among O on Rh (with 0.44 of a layer, against the measured 0.5), and the mean absolute error was 0.18 eV (20% of the mean size) in rev-vdW-DF2, 0.33 (37%) in r²SCAN+rVV10, 0.18 (21%) in optB88-vdW and 0.27 (30%) in RPBE. These are too few for a pass."], "members": [{"member": "none", "rev-vdW-DF2": -1.54, "r²SCAN+rVV10": -1.62, "optB88-vdW": -1.59, "RPBE": 0.25}, {"member": "(MeCp)*, 4 in the cell, or 2.0 a nm² (MeCp is methylcyclopentadienyl, C6H7)", "note": "Its own record lists doubts.", "rev-vdW-DF2": -0.95, "r²SCAN+rVV10": -1.07, "optB88-vdW": -1.19, "RPBE": 1.48}, {"member": "Me-amd*, 4 in the cell, or 2.0 a nm² (Me-amd is N,N'-dimethylacetamidinate, C4H9N2)", "rev-vdW-DF2": -0.87, "r²SCAN+rVV10": -0.97, "optB88-vdW": -1.04, "RPBE": 2.0}, {"member": "acac*, 4 in the cell, or 2.0 a nm² (acac is acetylacetonate, C5H7O2)", "note": "Its own record lists doubts.", "rev-vdW-DF2": -0.91, "r²SCAN+rVV10": -0.82, "optB88-vdW": -1.17, "RPBE": 1.17}, {"member": "(Cp)*, 5 in the cell, or 2.5 a nm² (Cp is cyclopentadienyl, C5H5)", "note": "Its own record lists doubts.", "rev-vdW-DF2": -0.25, "r²SCAN+rVV10": -0.32, "optB88-vdW": -0.47, "RPBE": 2.2}, {"member": "N(CH3)2*, 7 in the cell, or 3.4 a nm²", "note": "Its own record lists doubts. ", "rev-vdW-DF2": -0.02, "r²SCAN+rVV10": -0.02, "optB88-vdW": -0.23, "RPBE": 2.75}, {"member": "I*, 11 in the cell, or 5.4 a nm²", "note": "Its own record lists doubts.", "rev-vdW-DF2": 0.2, "r²SCAN+rVV10": 0.2, "optB88-vdW": -0.04, "RPBE": 1.94}, {"member": "Cl*, 14 in the cell, or 6.9 a nm²", "note": "Its own record lists doubts.", "rev-vdW-DF2": -0.63, "r²SCAN+rVV10": -0.87, "optB88-vdW": -0.78, "RPBE": 2.12}, {"member": "Br*, 16 in the cell, or 7.9 a nm²", "note": "On the lowest proposed path DFT couldn't converge this step's saddle, so the barrier is only an estimate, which may be too high or too low. Its own record lists doubts. ", "rev-vdW-DF2": 1.3, "r²SCAN+rVV10": 1.42, "optB88-vdW": 1.09, "RPBE": 3.25}, {"member": "Sc*, 21 in the cell, or 10.3 a nm²", "note": "Its own record lists doubts.", "rev-vdW-DF2": -3.59, "r²SCAN+rVV10": -3.88, "optB88-vdW": -3.68, "RPBE": -2.39}, {"member": "Al*, 31 in the cell, or 15.3 a nm²", "note": "Its own record lists doubts. ", "rev-vdW-DF2": -1.77, "r²SCAN+rVV10": -1.73, "optB88-vdW": -1.93, "RPBE": -0.23}], "agreement": {"margin": 0.05, "all methods but RPBE": {"on_each_member's_sign": {"agree": 9, "disagree": 0, "too_close_to_tell": 2}, "on_each_pair's_order": {"agree": 52, "disagree": 1, "too_close_to_tell": 2}}, "all methods": {"on_each_member's_sign": {"agree": 3, "disagree": 7, "too_close_to_tell": 1}, "on_each_pair's_order": {"agree": 48, "disagree": 6, "too_close_to_tell": 1}}, "r²SCAN+rVV10 against rev-vdW-DF2": {"on_each_member's_sign": {"agree": 10, "disagree": 0, "too_close_to_tell": 1}, "on_each_pair's_order": {"agree": 52, "disagree": 0, "too_close_to_tell": 3}, "mean_difference": -0.0591, "mean_absolute_difference_as_percent_of_the_mean_size": 9.6, "mean_absolute_difference_in_changes_between_members_as_percent_of_their_mean_size": 10.7}, "optB88-vdW against rev-vdW-DF2": {"on_each_member's_sign": {"agree": 9, "disagree": 0, "too_close_to_tell": 2}, "on_each_pair's_order": {"agree": 53, "disagree": 0, "too_close_to_tell": 2}, "mean_difference": -0.182, "mean_absolute_difference_as_percent_of_the_mean_size": 16.6, "mean_absolute_difference_in_changes_between_members_as_percent_of_their_mean_size": 5.4}, "RPBE against rev-vdW-DF2": {"on_each_member's_sign": {"agree": 4, "disagree": 6, "too_close_to_tell": 1}, "on_each_pair's_order": {"agree": 49, "disagree": 4, "too_close_to_tell": 2}, "mean_difference": 2.14, "mean_absolute_difference_as_percent_of_the_mean_size": 195.9, "mean_absolute_difference_in_changes_between_members_as_percent_of_their_mean_size": 46.9}}}]}